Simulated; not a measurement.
{"formula": "KPbBiSe3", "space_group": "P2_1/m", "property": "band gap", "method": {"name": "HSE06, without phonons or spin–orbit coupling, but for the values that name the coupling", "program": "dft", "known_error": "In our tests on 56 compounds of Tl, Pb or Bi, HSE06 without spin–orbit coupling missed the measured gap by 0.5 eV on average, and was usually too wide."}, "notes": ["HSE06's band edges were sought on its k-mesh, at points where the ground state's bands lie at or near their edges, and where its own levels pointed to a narrower gap. So a place that symmetry doesn't fix is usually taken from those bands, and is only rough.", "The change that spin–orbit coupling makes to the gap is from HSE06 made self-consistent with it.", "The gap with the coupling is the one to compare with measurement.", "In our tests on 16 gaps under 4 eV, HSE06 with the coupling was 0.2 eV narrower than measured on average, and it can be 1 eV narrower in an ionic crystal.", "Coordinates of k are in the reciprocal axes of the conventional cell.", "The remaining notes are on the crystal's structure and ground state.", "The ground state's two gaps alone don't show whether spin–orbit coupling has inverted the bands."], "structure": {"cell": {"a": 7.968, "b": 4.275, "c": 10.51, "beta": 92.93}, "sites": [["K", "2e", 0.0828, 0.25, 0.1685], ["Pb", "2e", 0.7491, 0.25, 0.4943], ["Bi", "2e", 0.4171, 0.25, 0.8331], ["Se", "2e", 0.113, 0.25, 0.6605], ["Se", "2e", 0.4417, 0.25, 0.326], ["Se", "2e", 0.7193, 0.25, 0.0082]], "relaxed_in": "r²SCAN+rVV10", "starting_structure": "a calculated one from the Alexandria database"}, "values": {"band_gap_eV": 1.46, "gap_type": "indirect", "valence_top_at": "near k = (0.05, 0, 0.12)", "conduction_bottom_at": "zone-boundary point k = (0, 0, 0.5)", "least_direct_gap_eV": 1.72, "least_direct_gap_at": "near k = (0.14, 0, 0.31)", "band_gap_with_spin_orbit_eV": 0.86, "least_direct_gap_with_spin_orbit_eV": 1.1}, "measured": ["Measured on KPbBiSe3 (cubic, Fm-3m): band gap 0.58 eV."], "ground_state": {"method": "r²SCAN+rVV10", "program": "dft", "energy_above_hull_meV_per_atom": 8, "band_gap_eV": 1.22, "band_gap_with_spin_orbit_eV": 0.68, "magnetic_order": "none"}, "notes_on_the_results": {"notes": ["At their nearest, the two edges' k-points lie 0.23 Å⁻¹ apart."]}, "run_times": {"this_property": ["HSE06 single point with band energies, 3 runs (12 atoms): from 18 s (18 k-points, bands at 7 k-points) to 62 s (48 k-points, bands at 6 k-points) on 16 vCPUs (Intel Xeon), summing to 1.9 min.", "HSE06+SOC single point with band energies (12 atoms, 30 k-points, bands at 2 k-points): 2.1 min on 32 vCPUs (Intel Xeon).", "Together these used 98 vCPU-minutes."]}}